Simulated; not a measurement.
{"formula": "Fe3Al13", "space_group": "R3c", "property": "vacancy", "of": {"defect": "Fe vacancy", "charge": 0}, "method": {"name": "r²SCAN supercell, relaxed in a fixed cell", "program": "dft", "known_error": "In 25 pure metals the vacancy's energy was 0.3 eV from the measured one on average and up to 1.1 eV off; no alloy or metallic compound was checked, and of magnetic compounds only two oxides, whose O vacancies were 0.3 and 0.9 eV too high."}, "notes": ["It is in a supercell of 64 atoms that repeats every 9.7 Å.", "In the compound the chemical potential of Fe is at most its element's, and wherever it is lower, the vacancy costs less by as much.", "The remaining notes are on the crystal's structure and ground state.", "r²SCAN puts the magnetic metals Cr, Fe and Co too low in energy beside many of their compounds, so one that has been made can seem unstable, most of all where that element is among its competing phases."], "structure": {"cell": {"a": 14.385, "c": 7.644}, "sites": [["Fe", "18b", 0.001, 0.1736, 0], ["Al", "6a", 0, 0, 0.4895], ["Al", "18b", 0.0012, 0.3611, 0.497], ["Al", "18b", 0.0317, 0.1818, 0.3317], ["Al", "18b", 0.1668, 0.3348, 0.0833], ["Al", "18b", 0.1743, 0.0292, 0.6693]], "relaxed_in": "r²SCAN", "starting_structure": "a calculated one from the Open Quantum Materials Database"}, "values": {"formation_energy_with_its_atom_put_in_its_element_eV": 2.15, "the_same_with_no_atom_moved_eV": 2.3, "element_as": "ferromagnetic bcc Fe (space group Im-3m)", "change_of_net_moment_muB": 0.0}, "ground_state": {"method": "r²SCAN", "program": "dft", "energy_above_hull_meV_per_atom": 15, "magnetic_order": "none"}, "notes_on_the_results": {"notes": ["Relaxing moves the nearest atoms: 9 Al by 0.03 Å inwards on average.", "A learned potential (PET-OMat) gave DFT its first guess, and found no other low minimum by pushing the atoms around this vacancy."]}, "run_times": {"this_property": ["The learned potential PET-OMat, relaxations of a supercell with a vacancy (63 atoms, 1 defect position): 45 s on 16 vCPUs (AMD EPYC).", "r²SCAN relaxation in a fixed cell, 2 runs (3×3×3 k-mesh, 5 steps): 43 s (63 atoms) and 56 s (64 atoms) on 16 vCPUs (AMD EPYC).", "r²SCAN single point, 5 runs: from 29 s (63 atoms, 3×3×3 k-mesh) to 2.8 min (63 atoms, 160 k-points) on 16 vCPUs (AMD EPYC), summing to 10 min.", "r²SCAN single point, 2 runs (32 atoms): 31 s (54 k-points) and 1.7 min (320 k-points) on 4 vCPUs (Intel Xeon).", "Together these used 3.5 vCPU-hours.", "Its runs, timed or not, include those on the perfect crystal, but not any shared ones behind its element's energy."]}}